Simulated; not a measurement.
{"formula": "Ag4CuF6", "space_group": "P4/mnc", "property": "magnetic ground state among collinear orders", "method": {"name": "r²SCAN", "program": "dft", "known_error": "On insulators without a U in our tests, it told rightly whether a magnet has a net moment or is an antiferromagnet in 124 of 135, missed measured ordered moments by 0.4 μB on average, and gave an order to 9 of 22 that really have none. Its competing phases and elements may have used any of our builds. Put on one zero, their energies agreed within 0.13 meV per atom in nine of ten, but about one magnetic run in fifty ended in another state."}, "notes": ["The moments are spins alone, and a site's is that within a sphere whose radius is about 0.4 of its atom's shortest bond.", "A label such as F1 counts that element's sites, in the structure's order."], "caution": "Some of these results are doubtful; see the notes after them.", "structure": {"cell": {"a": 6.673, "c": 6.754}, "sites": [["Ag", "8g", 0.1481, 0.6481, 0.25], ["Cu", "2a", 0, 0, 0], ["F", "4e", 0, 0, 0.2751], ["F", "8h", 0.1119, 0.2989, 0]], "relaxed_in": "r²SCAN", "starting_structure": "a calculated one from the Alexandria database"}, "values": {"magnetic_order": "ferromagnetic", "kind_of_order_is_decided_in_this_method": false, "net_moment_μB_per_formula_unit": 1.0, "magnetisation_T": 0.077, "site_moments_μB": {"Cu": 0.74, "F1": 0.07}, "list_of_orders": [{"order": "spins opposed in half of the Cu–Cu pairs at 5.80 Å, all at 6.67 Å and all at 6.75 Å", "energy_meV_per_magnetic_atom": -0.7}, {"order": "spins opposed in half of the Cu–Cu pairs at 5.80 Å, half at 6.67 Å and all at 6.75 Å", "energy_meV_per_magnetic_atom": -0.6}, {"order": "spins opposed in half of the Cu–Cu pairs at 5.80 Å, none at 6.67 Å and all at 6.75 Å", "energy_meV_per_magnetic_atom": -0.5}, {"order": "spins opposed in half of the Cu–Cu pairs at 5.80 Å, all at 6.67 Å and none at 6.75 Å", "energy_meV_per_magnetic_atom": -0.3}, {"order": "spins opposed in all of the Cu–Cu pairs at 5.80 Å, none at 6.67 Å and none at 6.75 Å", "energy_meV_per_magnetic_atom": -0.1}, {"order": "parallel spins", "energy_meV_per_magnetic_atom": 0}]}, "ground_state": {"method": "r²SCAN", "program": "dft", "energy_above_hull_meV_per_atom": 53}, "notes_on_the_results": {"notes": ["By their coarse meshes of k-points, the list's energies can be several meV off.", "The lowest orders that were compared lie within 1 meV per magnetic atom of each other, so in this method the crystal would order only below about 10 K, if at all, unless other pairs of spins couple more strongly.", "The magnetic order is undecided, since the lowest states are too close to rank with confidence. One of them has opposed spins and no net moment, and the values are for another.", "No state is clearly lower than this one, of those found from eight collinear starts. The list's distances and energies, per Cu, are from rougher runs with fewer k-points, on the structure relaxed from parallel spins. With the full k-points, and relaxed only where that promised a gain, the best other state lies 0.7 meV per Cu lower. That is so slight that parallel spins are shown by convention. The gap depends on the order: in r²SCAN and on the same k-points, another state, with opposed spins and no net moment, has a gap that is 0.10 eV wider. The list leaves out further states, from −0.2 up.", "Without a U, the gap in r²SCAN of a compound with moments on an open d shell can be several times too narrow."]}}